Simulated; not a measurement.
{"formula": "La4Ni2Ru", "space_group": "I-42d", "property": "relaxed structure and formation energy", "method": {"name": "r²SCAN", "program": "dft", "known_error": "On alloys and other crystals with few anions or none in our tests, it missed measured formation enthalpies by 0.05 eV per atom and volumes by 1.5% on average. Its competing phases and elements may have used any of our builds. Put on one zero, their energies agreed within 0.13 meV per atom in nine of ten, but about one magnetic run in fifty ended in another state."}, "notes": ["A learned potential took the relaxation's first steps, and DFT finished it. No distortion of lower symmetry was looked for, except any that an order of spins or orbitals brings, so the crystal may be unstable against one.", "The hull is built from a list of measured and predicted phases of these elements, in the same method. Most of those were relaxed by a learned potential and then loosely by DFT, which in a few left the potential's cell as it was.", "In our tests the cohesive energies of 22 transition metals missed by 0.4 eV per atom on average, and a compound carries its elements' errors in proportion.", "The states at the Fermi level are averaged over about 0.1 eV.", "The formation energy is relative to double hcp La, ferromagnetic fcc Ni and hcp Ru.", "Our list of phases has no other structure of this formula, so none was compared."], "structure": {"cell": {"a": 8.851, "c": 9.008}, "sites": [["La", "16e", 0.0486, 0.1997, 0.3187], ["Ni", "8d", 0.3889, 0.25, 0.125], ["Ru", "4a", 0, 0, 0]], "relaxed_in": "r²SCAN", "before_relaxation": {"source": "a calculated one from the Alexandria database", "space_group": "I-42d", "cell": {"a": 8.883, "c": 9.009}, "sites": [["La", "16e", 0.0517, 0.1966, 0.3159], ["Ni", "8d", 0.3856, 0.25, 0.125], ["Ru", "4a", 0, 0, 0]]}}, "values": {"formation_energy_eV_per_atom": -0.244, "energy_above_hull_meV_per_atom": 43, "cohesive_energy_eV_per_atom": 4.72, "band_gap_eV": 0.0, "states_at_fermi_level_per_eV_per_atom": 0.3, "unenhanced_sommerfeld_coefficient_mJ_per_K2_per_mol_of_atoms": 0.71, "density_g_per_cm3": 7.29, "volume_Å3_per_atom": 25.2, "magnetic_order": "none", "dimensions_of_bonding": 3, "is_polar": false, "nearest_neighbours_Å": {"La–Ru": 2.76, "La–Ni": 2.8}, "neighbours": {"La": "2 Ru at 2.76 and 3.40 Å, 4 Ni (2 at 2.80 to 2.85 and 2 at 3.32 to 3.51 Å) and 5 La at 3.60 to 3.86 Å", "Ni": "8 La (4 at 2.80 to 2.85 and 4 at 3.32 to 3.51 Å)", "Ru": "8 La (4 at 2.76 and 4 at 3.40 Å)"}, "lowest_mixture_of_other_formulas": [{"formula": "LaNi", "space_group": "Cmcm", "share_of_atoms": 0.571, "formation_energy_eV_per_atom": -0.264, "structure_is_from": "the Materials Project"}, {"formula": "La2Ru", "space_group": "Pnma", "share_of_atoms": 0.429, "formation_energy_eV_per_atom": -0.319, "structure_is_from": "OQMD"}], "energy_above_that_mixture_meV_per_atom": 43}, "notes_on_the_results": {"notes": ["The relaxed crystal is itself among the listed phases, one from Alexandria.", "No lower state came from starting with parallel spins."]}, "run_times": {"relaxation_and_ground_state": ["The learned potential PET-OMat, first guess at the structure, which DFT may not use (14 atoms): 9 s on 4 vCPUs (AMD EPYC).", "r²SCAN single point, 5 runs (14 atoms): from 23 s (3×3×3 k-mesh, spin-polarised) to 1.8 min (256 k-points) on 4 vCPUs, summing to 5.7 min.", "r²SCAN relaxation (14 atoms, 5×5×5 k-mesh, 6 steps): 44 s on 4 vCPUs (AMD EPYC 9R45).", "r²SCAN single point with band energies, 3 runs (14 atoms, 5×5×5 k-mesh): from 39 s (bands at 10 k-points) to 3.0 min (bands at 216 k-points) on 4 vCPUs (Intel Xeon), summing to 5.3 min.", "Together these used 48 vCPU-minutes."]}}